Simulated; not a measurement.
{"series": "SiI2CH2CHCH2*, on the clean faces of conductors", "what_changes": "the face", "about": "These values are gathered from the members' own records, and the series may have further members that aren't given here. A pair of members is compared in the methods that have both. The methods disagree on it if two put it in opposite orders, each by more than any stated margin, and it's otherwise too close to tell if one is within that margin. Signs are counted likewise. A percentage is null where the mean size is within the margin. Agreement between methods doesn't show that they're right.", "quantities": [{"quantity": "the energy of 3 CH4(g) + SiH4(g) + 2 HI(g) → SiI2CH2CHCH2* + 6.5 H2(g), in eV", "methods_and_checks": ["Plane-wave PAW DFT. rev-vdW-DF2 made the structures and vibrations, from starts that learned potentials proposed, and r²SCAN+rVV10, optB88-vdW and RPBE are single points on those structures. optB88-vdW is close kin to rev-vdW-DF2, so their agreement shows little, and RPBE has no dispersion, so it binds large fragments too weakly. A star marks what is adsorbed. Each fragment is alone in its cell on a clean face, where a film that grows is crowded and rough. Energies are electronic, with no zero-point energy unless they say so. Against 9 binding energies of H, O and small molecules on Ru, Rh and Ir, derived from measurements, the mean absolute error was 0.33 eV (29% of the mean size) in rev-vdW-DF2, 0.49 (43%) in r²SCAN+rVV10, 0.33 (29%) in optB88-vdW and 0.29 (25%) in RPBE. In rev-vdW-DF2, all of them were too strong. RPBE's error is mostly that of NH₃ and two alkanes, which it binds too weakly or not at all. In rev-vdW-DF2, 7 differences between them of over 0.2 eV (0.61 on average) were 25% off, and 100% had the right sign. So rev-vdW-DF2 missed our pass mark (0.2 eV and 25%, with differences under 50% off and 85% right in sign). Trends between faces are barely tested. No measured case had a halogen, a precursor or a large ligand, or was on Mo or a compound."], "members": [{"member": "CoSi(100)", "note": "It has a pose 0.41 eV lower in rev-vdW-DF2 that counts as broken, though its Si–I distance is only 3.29 Å, so its energy depends on where a bond is taken to end. In DFT 4 of its 5 starts didn't stay whole, and the lowest of those became SiICH2CHCH2* + I*, so this minimum may be a high and short-lived one, whose energy is no guide to how strongly the face binds it.", "r²SCAN+rVV10": -1.41, "RPBE": 0.65}, {"member": "CoSi₂(110)", "note": "In DFT 1 of its 5 starts didn't stay whole, and the lowest of those became SiICH2CHCH2* + I*, so this minimum may be a high and short-lived one, whose energy is no guide to how strongly the face binds it.", "rev-vdW-DF2": -1.03, "r²SCAN+rVV10": -1.04, "optB88-vdW": -1.06, "RPBE": 1.12}, {"member": "CoSi₂(111)", "rev-vdW-DF2": -0.27, "r²SCAN+rVV10": -0.37, "optB88-vdW": -0.15, "RPBE": 1.85}, {"member": "IrSi(011)", "note": "In DFT 1 of its 5 starts didn't stay whole, and the lowest of those became SiICH2CHCH2* + I*, so this minimum may be a high and short-lived one, whose energy is no guide to how strongly the face binds it.", "rev-vdW-DF2": -1.19, "r²SCAN+rVV10": -1.27, "optB88-vdW": -1.18, "RPBE": 0.93}, {"member": "MnP-type RhSi(011)", "note": "In DFT 2 of its 5 starts didn't stay whole, and the lowest of those became SiICH2CHCH2* + I*, so this minimum may be a high and short-lived one, whose energy is no guide to how strongly the face binds it.", "rev-vdW-DF2": -0.85, "r²SCAN+rVV10": -0.73, "optB88-vdW": -0.88, "RPBE": 1.31}, {"member": "NiSi(010)", "rev-vdW-DF2": -1.6, "r²SCAN+rVV10": -1.8, "optB88-vdW": -1.62, "RPBE": 0.62}, {"member": "NiSi(111)", "rev-vdW-DF2": -1.21, "r²SCAN+rVV10": -1.23, "optB88-vdW": -1.22, "RPBE": 0.88}, {"member": "NiSi₂(111)", "rev-vdW-DF2": -0.29, "r²SCAN+rVV10": -0.17, "optB88-vdW": -0.44, "RPBE": 1.64}, {"member": "PtSi(011)", "rev-vdW-DF2": -1.07, "r²SCAN+rVV10": -1.16, "optB88-vdW": -1.07, "RPBE": 0.95}, {"member": "δ-Ni₂Si(100)", "rev-vdW-DF2": -1.96, "r²SCAN+rVV10": -2.02, "optB88-vdW": -1.85, "RPBE": 0.24}]}]}